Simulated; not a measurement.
{"formula": "MgNiPdZn", "space_group": "I-4m2", "property": "Bader charges", "method": {"name": "r²SCAN, with Bader's analysis of the density", "program": "our DFT code", "known_error": "In our tests on over 100 crystals, our DFT code's and VASP's mean charges of an element differed by 0.01 e in the median, and by about 0.3 e at most, in perchlorates, where our DFT code's match a calculation with all the electrons."}, "notes": ["A Bader charge is not an oxidation state: in a salt it's usually smaller, and in an alloy it also counts how the atoms share the space.", "Our own script averages the atoms' charges, and gives any maximum of the density on a bond between two like atoms of a non-metal or metalloid to those atoms.", "Electrons between the atoms, as in an electride, count as an atom's unless the density has a maximum there."], "structure": {"cell": {"a": 4.041, "c": 6.674}, "sites": [["Mg", "2a", 0, 0, 0], ["Ni", "2c", 0, 0.5, 0.25], ["Pd", "2d", 0, 0.5, 0.75], ["Zn", "2b", 0, 0, 0.5]], "relaxed_in": "r²SCAN", "starting_structure": "a calculated one from the Alexandria database"}, "values": {"mean_charges_e": {"Mg": 1.59, "Ni": -0.55, "Pd": -1.14, "Zn": 0.1}, "mean_basin_volumes_Å3": {"Mg": 5.1, "Ni": 15.6, "Pd": 20.5, "Zn": 13.2}}, "ground_state": {"method": "r²SCAN", "program": "our DFT code", "energy_above_hull_meV_per_atom": 90, "magnetic_order": "none"}, "run_times": {"this_property": ["Our DFT code, r²SCAN single point with Bader charges (4 atoms, 16×16×16 k-mesh): 39 s on 4 vCPUs (Intel Xeon)."]}}